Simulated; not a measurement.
{"formula": "Ba2ZnWO6", "space_group": "Fm-3m", "property": "the band gap in LAK, TASK, mTASK or HLE17, semilocal stand-ins for a hybrid", "method": {"name": "a meta-GGA made for gaps, starting from the crystal as relaxed in r²SCAN", "program": "VASP 6.6.1", "settings": {"functional": "TASK"}, "run_in": "TASK", "in_general": "Each meta-GGA is self-consistent on the ground state's structure and magnetic order, without spin–orbit coupling. In our tests against measured gaps, mean errors for s–p semiconductors and wide-gap insulators were: TASK +0.1 and −0.5 eV, mTASK +0.4 and +0.5, LAK −0.2 and −2.4, HLE17 −0.3 and −1.7, and r²SCAN −0.6 and −2.5. All were low for oxides with empty d shells, and TASK averaged −0.7 in oxides and fluorides. VASP gives the levels, and our own scripts find the band edges. Any check in GPAW calls Libxc through a wrapper of our own for LAK and HLE17, and makes some of its PAW files afresh."}, "values": {"band_gap_in_TASK_in_eV": 3.84, "excess_of_the_least_direct_gap_over_the_band_gap_in_TASK_in_eV": 0.16}, "structure": {"cell": {"a": 8.126}, "sites": [["Ba", "8c", 0.25, 0.25, 0.25], ["Zn", "4a", 0, 0, 0], ["W", "4b", 0.5, 0.5, 0.5], ["O", "24e", 0.2627, 0, 0]], "relaxed_in": "r²SCAN", "starting_structure": "a calculated one from the Materials Project"}, "notes_on_the_results": {"notes": ["Band gap in TASK, by VASP, on the structure that r²SCAN gave: 3.84 eV, indirect, from a point near k = (0.45, 0.45, 0.04) to X. The least direct gap is 4.00 eV, at X. Here k is in the reciprocal axes of the conventional cell.", "Band gap in r²SCAN itself, by our DFT code in the ground state: 3.43 eV, indirect, from a point near k = (0.44, 0.44, 0.05) to X."]}, "run_times": {"this_calculation": ["VASP, TASK ground state and band-edge search (10 atoms, 4×4×4 k-mesh): 1.9 min on 16 vCPUs (Intel Xeon)."]}}